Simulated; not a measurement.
{"formula": "CuIrS4", "space_group": "P2_1/c", "property": "plasma frequency and Fermi velocity", "method": {"name": "r²SCAN", "program": "The DFT code and BoltzTraP2 26.3.1", "known_error": "In our tests on 28 metals, its plasma frequencies missed the measured ones by 13% in the median and were mostly too high, most of all in the magnets Fe and FeSn, at 1.7 and 2.6 times the measured."}, "notes": ["BoltzTraP2 interpolated the bands from 6168 irreducible k-points. The sums over the Fermi surface are at 300 K, without spin–orbit coupling. The plasma frequency is Drude's, unscreened. All electrons are taken to have one mean free path λ, which isn't calculated. Correlations that make electrons heavier are left out.", "The remaining notes are on the crystal's structure and ground state.", "r²SCAN puts Cu's and Ag's filled d levels too high, so such a compound's gap is typically 0.6 to 1.1 eV too narrow, and can close."], "caution": "Some of these results are doubtful; see the notes after them.", "structure": {"cell": {"a": 5.797, "b": 5.716, "c": 5.707, "beta": 91}, "sites": [["Cu", "2a", 0, 0, 0], ["Ir", "2d", 0.5, 0, 0.5], ["S", "4e", 0.1094, 0.1009, 0.3954], ["S", "4e", 0.397, 0.6158, 0.3833]], "relaxed_in": "r²SCAN", "starting_structure": "a calculated one from the Alexandria database"}, "values": {"plasma_frequency_eV": 1.48, "rms_fermi_velocity_1e5_m_per_s": 2.6, "resistivity_times_mean_free_path_1e-16_ohm_m2": 65.6, "lowest_plasma_frequency_eV": 1.16, "highest_plasma_frequency_eV": 1.84, "resistivity_times_mean_free_path_along_best_axis_1e-16_ohm_m2": 48.4, "resistivity_times_mean_free_path_along_worst_axis_1e-16_ohm_m2": 89.8}, "ground_state": {"method": "r²SCAN", "program": "dft", "energy_above_hull_meV_per_atom": 55, "magnetic_order": "none"}, "notes_on_the_results": {"notes": ["The plasma frequency is 1.84 eV at 22° from c, 1.34 at 22° from [101] and 1.16 along b, with a root mean square of 1.48. On their own k-mesh, these sums have 0.19 states per eV and atom at the Fermi level.", "The resistivity times λ is 48.4 × 10⁻¹⁶ Ω m² at 13° from [10−1], 71.9 at 12° from [101] and 89.8 along b, with a harmonic mean of 65.6.", "In this method it has few carriers, whose number rests on a slight overlap of the bands, so these figures are only rough."]}, "run_times": {"this_property": ["r²SCAN single point with band energies, 14 runs (12 atoms, 250 k-points): from 11 s (bands at 116 k-points) to 31 s (bands at 1,234 k-points) on 16 vCPUs (AMD EPYC), summing to 4.9 min.", "BoltzTraP2, band interpolation and Boltzmann transport, 4 runs (12 atoms, 5 bands): from 2 s (116 irreducible k-points) to 22 s (2,194 irreducible k-points) on 4 vCPUs (AMD EPYC), summing to 29 s.", "BoltzTraP2, band interpolation and Boltzmann transport (12 atoms, 5 bands, 6,168 irreducible k-points): 90 s on 32 vCPUs (AMD EPYC).", "Together these used 2.1 vCPU-hours."]}}